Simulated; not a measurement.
{"formula": "BSb", "space_group": "F-43m", "property": "an insulator's quasiparticle gap, as photoemission measures it", "method": {"name": "G₀W₀, starting from the crystal as relaxed in r²SCAN", "program": "dft", "settings": {"start": "PBE"}, "as_run": ["G₀W₀ from PBE, by the DFT code, on the structure that r²SCAN relaxed in the DFT code, with the screening's full dependence on frequency and without spin–orbit coupling or phonons."], "by_quantity": ["band gap, least direct gap: G₀W₀ from PBE"], "in_general": "One step of many-body perturbation theory corrects a starting functional's band edges for screened exchange and correlation. Excitons, phonons and spin–orbit coupling, which usually lower absorption edges, are left out. Started from r²SCAN it averaged 0.1 eV above 24 simple solids' measured gaps, and started from HSE06 0.3, scattering by 0.2. From r²SCAN, shallow filled d levels left gaps too narrow, by 1.4 eV in CuCl and 0.5 in ZnO, probably partly because our basis is incomplete. The DFT code calculates the quasiparticle levels. Our own scripts extrapolate them in plane waves and k-points, interpolate the corrections onto the crystal's denser bands, and for heavy atoms may estimate spin–orbit coupling from its effect in r²SCAN.", "caveats": ["One step of GW depends on its start. From PBE it usually leaves gaps too narrow, most with shallow filled d levels, or where it more than doubles PBE's gap."]}, "notes": ["G₀W₀ from PBE, by the DFT code, on the structure that r²SCAN relaxed in the DFT code, with the screening's full dependence on frequency and without spin–orbit coupling or phonons."], "structure": {"cell": {"a": 5.248}, "sites": [["B", "4a", 0, 0, 0], ["Sb", "4c", 0.25, 0.25, 0.25]], "relaxed_in": "r²SCAN", "starting_structure": "a calculated one from the Materials Project"}, "values": {"band_gap_by_G₀W₀_from_PBE_in_eV": 1.21, "least_direct_gap_by_G₀W₀_from_PBE_in_eV": 3.18, "excess_of_the_least_direct_gap_over_the_band_gap_by_G₀W₀_from_PBE_in_eV": 1.97}, "notes_on_the_results": {"notes": ["Band gap by G₀W₀: 1.21 eV, indirect, from Γ to X. The least direct gap is 3.18 eV, at Γ.", "In PBE, G₀W₀'s two edge states lie 0.75 eV apart. With bare exact exchange in place of PBE's exchange and correlation they would lie 5.3 eV apart, so screening takes back 4.1 eV. The quasiparticles' weights Z are 0.78 at the top and 0.80 at the bottom.", "Convergence: 512 k-points, with the screening and the empty bands cut off at 100 eV, give an unconverged 1.04 eV. Extrapolating the mesh, from 128 and 512 points, changes that by +0.01 eV. Extrapolating the basis, by runs with harder PAW files and cutoffs of up to 600 eV on a coarser mesh, changes it by +0.16 eV. The numerical error is about ±0.05 eV, mostly from the basis.", "Spin–orbit coupling narrows r²SCAN's gap by 0.09 eV."], "on_the_method": {"caveats": ["The numerical error is about ±0.05 eV, mostly from the basis."], "uncertainty_of_the_calculation": {"band gap": "0.05 eV"}}}, "run_times": {"this_calculation": ["G₀W₀@PBE quasiparticle energies with their ground state, 6 runs (2 atoms): from 2 s (16 k-points, 91 bands, 100 eV screening cutoff) to 2.1 min (8×8×8 k-mesh, 91 bands, 100 eV screening cutoff) on 4 vCPUs (AMD EPYC), summing to 5.6 min.", "r²SCAN single point with band energies, 2 runs (2 atoms, 9×9×9 k-mesh): 13 s (bands at 1 k-point) and 14 s (bands at 25 k-points) on 4 vCPUs (Intel Xeon).", "r²SCAN+SOC single point with band energies (2 atoms, 432 k-points, with a search for the band edges over many further k-points): 21 s on 4 vCPUs (Intel Xeon).", "Together these used 26 vCPU-minutes."]}}